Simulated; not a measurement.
{"material": "amorphous SiO₂/largely crystalline HfO₂ with an oxide layer of 50% Ca and 50% Pr", "family": "dipole layers between amorphous silica and largely crystalline hafnia", "design": {"dopant": "Pr", "codopant": "Ca", "share": 50}, "added_cations_1e14_per_cm2": {"Ca": 3.63, "Pr": 3.63}, "method": "Learned potentials made this structure. NEP89 quenched the two films, and PET-MAD relaxed them, and then, with every mass set to 25 u, melted the middle of the stack at 5000 K, held it at 3200 K for 4.5 ps, cooled it to 1400 K in 9 ps and then to 100 K, and relaxed it. r²SCAN in our DFT code at 500 eV (PAW, Γ point, dipole correction) then relaxed it for up to 12 steps, towards 0.12 eV/Å. Atoms tagged 0 stayed where the potentials put them, and those tagged 2 moved as one body. The undoped stacks' and crystalline oxides' values were calculated beforehand in our DFT code, with the same PAW files. A threshold shift is the vacuum step of a blank, which is the same stack with a layer of HfO₂, less this stack's. The learned potential is poor for open 4f shells, so it melted La in place of Pr, and only the DFT relaxation tells the two apart. There Pr is trivalent, with its 4f electrons held in the core, so their levels are left out of the gap.", "check_against_measurements": "This method missed its check: for six elements, differences between mean shifts were 0.32 V off, where 0.25 was allowed and predicting no change gives 0.44. That supports a large change's direction, and not its size. The other quantities are unchecked. No measured shift was compared for Ca. No measured shift was compared for Pr.", "limits": "There is no silicon channel, gate metal or fixed charge, and the layer was put at the interface by hand. The potentials have no explicit long-range electrostatics. PET-MAD's energies favour large dipoles more than r²SCAN's do, so it probably exaggerates differences between layers. The slab's free faces can set its gap. The melt's height is fixed by an assumed volume for each oxide, which the added thickness mostly repeats.", "note": "This is one small glass. Its step scatters from glass to glass by 0.6 to 1.2 V, depending on the layer, so only the mean of many is a prediction. A state's shares are as our DFT code divides it among the atoms, and another division would give other shares.", "caution": "Some of these results are doubtful; see the notes after them.", "zero_of_the_shifts": "The blank only adds HfO₂ to HfO₂, which should shift nothing, yet its vacuum step lies 0.26 ± 0.05 V from that of the stack with no layer, for an unknown cause. So the zero of these shifts is unsure by about that much, and those from the blank were mostly more negative than the measured ones.", "threshold_shift_of_all_cells_V": {"mean": -0.807, "standard_error": 0.086, "cells": 125, "mean_from_the_stack_with_no_layer": -0.549}, "r2SCAN": {"vacuum_step_hafnia_less_silica_eV": -0.671, "slab_gap_eV": 4.37, "highest_filled_state_shares": {"Si": 0.01, "O": 0.94, "Hf": 0.02, "Ca": 0.02, "Pr": 0.02}, "lowest_empty_state_shares": {"Si": 0.01, "O": 0.4, "Hf": 0.58, "Ca": 0.01, "Pr": 0.0}, "threshold_shift_V": -1.17, "largest_force_left_eV_per_angstrom": 0.409, "dopants": {"Ca": {"effective_coordination_number": 5.25, "oxygen_bond_angstrom": 2.364, "share_of_its_oxygens_on_Si": 0.42, "share_of_its_oxygens_on_Hf": 0.58}, "Pr": {"effective_coordination_number": 5.48, "oxygen_bond_angstrom": 2.426, "share_of_its_oxygens_on_Si": 0.57, "share_of_its_oxygens_on_Hf": 0.43}}, "Si_O_Si_bridges": 43, "oxygens_on_one_Si": 10, "O_O_bonds": 0}, "structure_from_the_learned_potentials": {"cell_angstrom": [10.5, 10.5, 29.0], "elements": "Si O O O O Si Si O O O Si O Si O O Si Si O Si Si O O O O O O O Si O O Si O O O O O O O Si O Si Si O O Si O Si O O O O Si O O O O Si O O O Si O O Si O O Si O O Si Si Si O O O O Hf O O Hf Hf O O O O O Hf O O O O O Hf O O O Hf O O O O O O Hf O O Hf Hf Hf O O O O O Hf O O Hf Hf Hf O O Hf O O Hf O O O O Hf Hf O O Hf O Hf O Hf Hf O Hf Hf O O Ca Pr Pr O O O Pr Ca Pr O Ca O O O O Ca O", "tags": "111110100100100011010101010011010011110010011010100100100001111001011011112111211211121112121122212211112122121221111112222221212122112222122222111111111111111111", "positions_angstrom": [[10.337, 0.324, 14.196], [6.861, 9.668, 11.772], [3.143, 8.311, 11.592], [8.935, 8.145, 12.729], [1.19, 0.481, 15.072], [1.683, 9.349, 5.972], [9.144, 6.871, 9.628], [3.358, 4.165, 8.568], [4.925, 0.256, 5.73], [7.992, 7.774, 10.29], [9.61, 0.079, 6.157], [5.833, 0.377, 8.197], [3.919, 2.024, 11.428], [0.012, 7.313, 8.849], [5.95, 8.423, 5.401], [5.747, 9.278, 8.467], [8.591, 2.49, 10.057], [9.918, 1.726, 10.587], [7.364, 8.308, 6.245], [6.593, 2.546, 12.574], [2.105, 6.207, 7.816], [0.352, 4.243, 12.37], [8.967, 1.576, 5.979], [9.59, 9.41, 14.796], [4.511, 8.769, 7.521], [5.25, 8.779, 9.913], [7.072, 8.589, 7.828], [4.584, 9.181, 5.927], [9.3, 9.772, 10.772], [4.33, 0.541, 12.023], [1.116, 0.447, 8.278], [5.117, 3.01, 11.95], [8.209, 4.13, 6.669], [3.106, 8.949, 5.249], [8.418, 5.036, 12.738], [2.544, 2.719, 11.997], [7.43, 2.246, 11.19], [6.443, 1.102, 13.359], [8.014, 2.541, 6.901], [8.266, 6.064, 8.569], [8.869, 7.911, 14.375], [0.682, 6.831, 7.444], [0.907, 7.991, 6.366], [0.442, 0.089, 12.585], [5.702, 10.316, 12.682], [1.533, 2.036, 8.262], [8.196, 8.834, 11.473], [8.243, 2.182, 8.473], [1.801, 4.923, 10.405], [2.145, 10.183, 7.284], [6.48, 2.259, 6.493], [0.007, 0.29, 11.002], [10.131, 0.107, 7.714], [10.202, 5.732, 6.788], [9.339, 1.566, 14.346], [7.892, 6.78, 6.076], [8.597, 5.654, 7.019], [3.987, 2.076, 7.302], [8.492, 9.428, 5.837], [9.913, 6.226, 10.92], [1.941, 4.249, 11.922], [3.74, 6.548, 9.722], [9.029, 4.024, 10.268], [5.31, 1.259, 6.934], [0.48, 10.253, 5.278], [3.692, 1.905, 9.85], [3.064, 2.584, 8.501], [1.155, 10.482, 9.87], [5.386, 6.86, 11.741], [2.675, 5.5, 9.136], [4.376, 7.647, 10.769], [9.479, 4.815, 11.616], [3.795, 8.159, 19.744], [7.201, 5.478, 20.078], [1.996, 9.377, 21.937], [7.484, 2.649, 19.52], [9.02, 1.315, 19.632], [7.213, 7.999, 19.795], [8.995, 9.377, 21.935], [5.628, 8.438, 15.63], [2.019, 7.013, 19.564], [3.746, 9.051, 23.75], [3.716, 0.555, 20.023], [1.848, 7.947, 14.342], [0.248, 0.207, 20.106], [1.992, 1.404, 21.735], [0.38, 4.335, 18.344], [0.3, 5.495, 20.101], [2.249, 8.134, 17.722], [5.495, 4.125, 21.936], [10.491, 2.635, 19.327], [8.996, 4.129, 21.939], [5.491, 6.916, 19.586], [5.519, 0.241, 18.177], [3.745, 1.358, 23.69], [0.244, 6.61, 23.7], [3.747, 10.49, 22.219], [9.007, 5.239, 18.181], [7.246, 6.609, 23.695], [1.996, 4.129, 21.934], [0.24, 7.957, 19.479], [7.27, 0.156, 20.086], [5.171, 9.318, 13.779], [7.267, 9.413, 18.213], [0.248, 3.799, 23.749], [5.524, 8.19, 17.78], [5.495, 7.904, 23.326], [0.244, 10.492, 22.22], [3.784, 4.444, 18.096], [7.244, 3.799, 23.751], [1.963, 5.636, 18.031], [0.244, 9.052, 23.749], [8.993, 1.405, 21.739], [8.852, 0.327, 17.918], [5.65, 1.487, 19.657], [3.752, 5.544, 20.02], [0.339, 3.78, 16.424], [7.103, 4.239, 18.327], [8.987, 6.864, 19.529], [8.995, 7.905, 23.326], [8.996, 6.656, 21.741], [3.747, 6.609, 23.698], [5.495, 2.653, 23.325], [5.493, 1.404, 21.739], [0.245, 1.359, 23.692], [1.834, 1.418, 19.614], [7.244, 9.05, 23.75], [7.024, 9.775, 16.221], [5.493, 6.652, 21.742], [9.843, 6.702, 14.796], [8.995, 2.654, 23.325], [1.994, 7.906, 23.329], [5.19, 3.085, 18.59], [2.316, 3.075, 18.574], [0.246, 5.244, 22.226], [5.496, 9.375, 21.933], [3.746, 5.242, 22.224], [7.246, 1.358, 23.696], [3.749, 9.534, 18.105], [7.246, 5.241, 22.224], [1.994, 6.656, 21.744], [1.996, 2.654, 23.321], [7.247, 10.492, 22.222], [3.745, 3.8, 23.749], [5.56, 5.572, 18.019], [7.466, 1.361, 15.614], [1.278, 7.308, 12.442], [9.06, 4.367, 14.958], [3.428, 4.159, 16.212], [3.975, 9.586, 16.106], [7.598, 3.457, 16.578], [5.352, 5.525, 13.463], [2.033, 2.309, 16.259], [0.211, 9.241, 17.329], [2.08, 0.373, 17.926], [2.522, 6.418, 15.826], [8.76, 8.05, 17.819], [7.333, 7.546, 14.726], [4.653, 6.733, 15.18], [2.744, 5.274, 12.859], [2.936, 9.783, 14.076], [6.845, 3.499, 13.818]]}, "structure_after_r2SCAN": {"cell_angstrom": [10.5, 10.5, 29.0], "elements": "Si O O O O Si Si O O O Si O Si O O Si Si O Si Si O O O O O O O Si O O Si O O O O O O O Si O Si Si O O Si O Si O O O O Si O O O O Si O O O Si O O Si O O Si O O Si Si Si O O O O Hf O O Hf Hf O O O O O Hf O O O O O Hf O O O Hf O O O O O O Hf O O Hf Hf Hf O O O O O Hf O O Hf Hf Hf O O Hf O O Hf O O O O Hf Hf O O Hf O Hf O Hf Hf O Hf Hf O O Ca Pr Pr O O O Pr Ca Pr O Ca O O O O Ca O", "tags": "111110100100100011010101010011010011110010011010100100100001111001011011112111211211121112121122212211112122121221111112222221212122112222122222111111111111111111", "positions_angstrom": [[10.506, 0.405, 14.018], [6.894, 10.07, 11.28], [3.239, 8.328, 11.697], [8.634, 8.476, 12.653], [1.408, 0.636, 14.81], [1.683, 9.349, 5.972], [9.121, 6.936, 9.602], [3.358, 4.165, 8.568], [4.925, 0.256, 5.73], [7.954, 7.851, 10.202], [9.61, 0.079, 6.157], [5.833, 0.377, 8.197], [3.939, 2.193, 11.45], [0.012, 7.313, 8.849], [5.95, 8.423, 5.401], [5.747, 9.278, 8.467], [8.654, 2.55, 10.006], [9.986, 1.772, 10.509], [7.364, 8.308, 6.245], [6.671, 2.616, 12.521], [2.105, 6.207, 7.816], [0.202, 4.158, 12.264], [8.967, 1.576, 5.979], [9.919, 9.409, 14.57], [4.511, 8.769, 7.521], [5.219, 8.753, 9.899], [7.072, 8.589, 7.828], [4.584, 9.181, 5.927], [9.41, 9.775, 10.58], [4.324, 0.683, 12.016], [1.116, 0.447, 8.278], [5.202, 3.117, 11.919], [8.209, 4.13, 6.669], [3.106, 8.949, 5.249], [8.282, 5.094, 12.545], [2.604, 2.943, 12.057], [7.524, 2.366, 11.155], [6.505, 1.145, 13.23], [8.014, 2.541, 6.901], [8.266, 6.064, 8.569], [8.976, 8.006, 14.204], [0.682, 6.831, 7.444], [0.907, 7.991, 6.366], [0.55, 0.075, 12.424], [5.788, 10.441, 12.412], [1.533, 2.036, 8.262], [8.14, 9.046, 11.252], [8.243, 2.182, 8.473], [1.717, 4.917, 10.337], [2.145, 10.183, 7.284], [6.48, 2.259, 6.493], [0.066, 0.328, 10.889], [10.131, 0.107, 7.714], [10.202, 5.732, 6.788], [9.481, 1.626, 14.118], [7.892, 6.78, 6.076], [8.597, 5.654, 7.019], [3.987, 2.076, 7.302], [8.492, 9.428, 5.837], [9.875, 6.342, 10.941], [1.802, 4.381, 11.887], [3.684, 6.557, 9.772], [9.093, 4.095, 10.12], [5.31, 1.259, 6.934], [0.48, 10.253, 5.278], [3.663, 1.982, 9.89], [3.064, 2.584, 8.501], [1.248, 10.475, 9.833], [5.477, 6.768, 11.668], [2.675, 5.5, 9.136], [4.408, 7.608, 10.818], [9.418, 4.883, 11.495], [4.416, 8.48, 19.416], [7.823, 5.765, 19.609], [2.623, 9.674, 21.436], [8.108, 2.905, 19.074], [9.63, 1.528, 19.11], [7.838, 8.265, 19.26], [9.621, 9.674, 21.434], [5.903, 8.612, 15.333], [2.647, 7.316, 19.088], [4.373, 9.348, 23.248], [4.348, 0.845, 19.479], [1.902, 8.188, 14.476], [0.867, 0.517, 19.628], [2.618, 1.701, 21.234], [1.018, 4.63, 17.845], [0.949, 5.735, 19.586], [2.897, 8.539, 17.447], [6.122, 4.422, 21.434], [11.07, 2.862, 18.668], [9.623, 4.426, 21.438], [6.067, 7.226, 19.126], [6.232, 0.657, 17.565], [4.372, 1.655, 23.188], [0.871, 6.907, 23.199], [4.374, 10.787, 21.718], [9.62, 5.472, 17.688], [7.872, 6.906, 23.194], [2.623, 4.426, 21.433], [0.82, 8.198, 18.992], [7.876, 0.407, 19.58], [5.468, 9.237, 13.368], [7.902, 9.629, 17.662], [0.875, 4.096, 23.247], [5.995, 8.538, 17.425], [6.122, 8.202, 22.824], [0.871, 10.789, 21.719], [4.41, 4.777, 17.536], [7.871, 4.096, 23.249], [2.59, 5.959, 17.473], [0.871, 9.35, 23.247], [9.62, 1.702, 21.237], [9.45, 0.507, 17.412], [6.3, 1.788, 19.151], [4.364, 5.847, 19.494], [1.02, 4.144, 15.859], [7.695, 4.526, 17.934], [9.598, 7.13, 19.009], [9.621, 8.202, 22.825], [9.623, 6.953, 21.24], [4.373, 6.906, 23.196], [6.121, 2.95, 22.824], [6.12, 1.701, 21.238], [0.872, 1.656, 23.19], [2.413, 1.76, 19.116], [7.87, 9.347, 23.248], [7.508, 9.821, 15.672], [6.12, 6.949, 21.24], [10.007, 6.751, 14.167], [9.622, 2.951, 22.823], [2.621, 8.203, 22.828], [5.779, 3.449, 18.208], [2.918, 3.434, 18.098], [0.872, 5.541, 21.725], [6.123, 9.672, 21.432], [4.373, 5.54, 21.723], [7.873, 1.655, 23.195], [4.329, 9.909, 17.773], [7.872, 5.538, 21.722], [2.621, 6.953, 21.243], [2.622, 2.951, 22.82], [7.873, 10.789, 21.721], [4.372, 4.097, 23.248], [6.191, 5.89, 17.509], [7.484, 1.567, 15.413], [1.165, 7.636, 12.479], [9.526, 4.308, 14.604], [4.122, 4.237, 15.668], [4.465, 10.001, 15.724], [8.156, 3.609, 16.257], [6.032, 5.694, 13.524], [2.609, 2.465, 15.813], [0.875, 9.4, 16.738], [2.642, 0.728, 17.452], [2.734, 6.16, 15.137], [9.362, 8.239, 17.253], [7.55, 7.388, 14.687], [4.839, 6.958, 14.978], [2.329, 5.53, 12.856], [3.23, 9.777, 13.834], [7.01, 3.452, 13.822]]}, "notes_on_the_results": {"known_limit": "Where our DFT code holds a lanthanide's 4f shell in the core, it uses pslibrary's PAW files with an added f projector. That projector was set by agreement with VASP, so a repeat in VASP isn't wholly independent. "}, "run_times": ["melt and quench of 2 cells with the learned potential PET-MAD, 64 runs (162 atoms): 2,072 to 5,404 s each on 4 vCPUs (AMD EPYC, Intel Xeon).", "r²SCAN relaxation in our DFT code, 126 runs (162 atoms): 146 to 1,388 s each on 16 vCPUs (AMD EPYC, Intel Xeon).", "HSE06 single point in our DFT code, 4 runs (162 atoms): 453 to 1,267 s each on 16 vCPUs (AMD EPYC, Intel Xeon)."]}